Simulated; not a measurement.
{"formula": "Mg2Ge", "space_group": "Fm-3m", "property": "electronic permittivity and Born charges", "method": {"name": "HSE06 perturbation theory, with the ions held, on the structure from r²SCAN", "program": "dft", "known_error": "In our tests of HSE06 on 19 crystals without moments, the electronic permittivity was typically 2% from the measured one, and at worst 35% too low."}, "notes": ["The indices and the reflectance, at normal incidence, hold well below the gap and above the vibrations, and the polarisability is by Clausius and Mossotti's relation.", "The structure's stability wasn't tested in HSE06."], "caution": "Some of these results are doubtful; see the notes after them.", "values": {"electronic_permittivity": 13.4, "refractive_index": 3.66, "principal_refractive_indices": [3.664, 3.664, 3.664], "birefringence": 0.0, "reflectance_below_the_gap": 0.326, "electronic_polarisability_Å3_per_formula_unit": 12.4, "electronic_permittivity_tensor": [[13.4, 0, 0], [0, 13.4, 0], [0, 0, 13.4]], "born_charges_e": [{"site": "Mg", "mean": 1.81}, {"site": "Ge", "mean": -3.62}]}, "measured": ["Measured: electronic permittivity 13.9.", "Measured: refractive index 3.9 (at 550 nm, approximate value)."], "structure": {"cell": {"a": 6.367}, "sites": [["Mg", "8c", 0.25, 0.25, 0.25], ["Ge", "4a", 0, 0, 0]], "relaxed_in": "r²SCAN", "starting_structure": "a measured one from the Crystallography Open Database"}, "ground_state": {"method": "r²SCAN", "program": "dft", "energy_above_hull_meV_per_atom": 0, "magnetic_order": "none"}, "notes_on_the_results": {"notes": ["Where the gap without exact exchange is narrow or closed, as it is here, HSE06's electronic permittivity can be far off.", "The remaining notes are on the crystal's structure and ground state.", "In r²SCAN, a gap as narrow as this crystal's is often half the real one, or less."]}, "run_times": {"this_property": ["HSE06 single point (3 atoms, 4×4×4 k-mesh): 4 s on 16 vCPUs (Intel Xeon).", "HSE06 DFPT permittivity and Born charges with their ground state (3 atoms, 4×4×4 k-mesh, 6×6×6 k-mesh for the field's response in a reduced basis, 3×3×3 k-mesh for the exact exchange in that response): 94 s on 16 vCPUs (Intel Xeon).", "Together these used 26 vCPU-minutes."]}}